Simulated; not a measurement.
{"material": "amorphous SiO₂/largely crystalline HfO₂ with an oxide layer of Mg, at 3.6×10¹⁴ cations/cm²", "family": "thinner and thicker dipole layers between amorphous silica and largely crystalline hafnia", "design": {"dopant": "Mg", "codopant": null, "share": 50, "cations": 4}, "added_cations_1e14_per_cm2": {"Mg": 3.63}, "method": "Learned potentials made this structure. NEP89 quenched the two films, and PET-MAD relaxed them, and then, with every mass set to 25 u, melted the middle of the stack at 5000 K, held it at 3200 K for 4.5 ps, cooled it to 1400 K in 9 ps and then to 100 K, and relaxed it. r²SCAN at 500 eV (PAW, Γ point, dipole correction) then relaxed it for up to 12 steps, towards 0.12 eV/Å. Atoms tagged 0 stayed where the potentials put them, and those tagged 2 moved as one body. The undoped stacks' and crystalline oxides' values were calculated beforehand in the DFT code, with the same PAW files. A threshold shift is the vacuum step of a blank, which is the same stack with a layer of HfO₂, less this stack's. The blank's layer has as many cations as this one. What HSE06 adds to the blank is taken from a blank with eight. No cell was tested for whether bonds still join the silica to the hafnia.", "check_against_measurements": "At this dose the method failed its check. With La, Al and Y, mean shifts from the blank were 0.165 V off, where predicting no shift gives 0.166, though the three came out in the measured order. From the stack with no layer, which wasn't the check's zero, they were 0.05 V off. The measured values were interpolated or scaled from other doses, and the other elements and quantities are unchecked at this one. Measured with Mg alone, in other stacks: −0.2 V (Ritzenthaler et al., ICICDT 2015) and −0.5 V (Sato et al., VLSI Symposium 2008), both at unknown doses.", "limits": "There is no silicon channel, gate metal or fixed charge, and the layer was put at the interface by hand. The potentials have no explicit long-range electrostatics. PET-MAD's energies favour large dipoles more than r²SCAN's do, so it probably exaggerates differences between layers. The slab's free faces can set its gap. The melt's height is fixed by an assumed volume for each oxide, which the added thickness mostly repeats.", "note": "This is one small glass. Its step scatters from glass to glass by 0.6 to 1.2 V, depending on the layer, so only the mean of many is a prediction. A state's shares are as the DFT code divides it among the atoms, and another division would give other shares.", "zero_of_the_shifts": "The blank only adds HfO₂ to HfO₂, which should shift nothing, yet its vacuum step lies 0.21 ± 0.05 V from that of the stack with no layer, for an unknown cause. So the zero of these shifts is unsure by about that much, and those from the blank were mostly more negative than the measured ones.", "threshold_shift_of_all_cells_V": {"mean": -0.235, "standard_error": 0.078, "cells": 127, "mean_from_the_stack_with_no_layer": -0.021}, "r2SCAN": {"vacuum_step_hafnia_less_silica_eV": -1.947, "slab_gap_eV": 3.012, "highest_filled_state_shares": {"Si": 0.03, "O": 0.95, "Hf": 0.0, "Mg": 0.02}, "lowest_empty_state_shares": {"Si": 0.0, "O": 0.4, "Hf": 0.6, "Mg": 0.0}, "threshold_shift_V": 0.795, "largest_force_left_eV_per_angstrom": 0.118, "dopants": {"Mg": {"effective_coordination_number": 3.81, "oxygen_bond_angstrom": 2.008, "share_of_its_oxygens_on_Si": 0.83, "share_of_its_oxygens_on_Hf": 0.42}}, "Si_O_Si_bridges": 41, "oxygens_on_one_Si": 14, "O_O_bonds": 0}, "structure_from_the_learned_potentials": {"cell_angstrom": [10.5, 10.5, 28.0], "elements": "Si O O O O Si O Si O O O O O O O O Si O O O O Si Si O Si Si Si Si O O O O O O O O O Si O O O Si Si O O O Si O Si Si Si Si O O Si O O O O O O O Si Si O O Si Si O Si O O Hf O O O Hf O O Hf O Hf Hf Hf O O O Hf Hf Hf O O O O O O O O O O O Hf O Hf Hf O O O Hf Hf O Hf O Hf O O O O O Hf Hf O O O O O Hf O O O O Hf Hf O Hf O O O O O O O Hf Hf O Mg Mg Mg Mg O O O", "tags": "11111001100110100000000001110111011111111100100110011011011010110000000121211111112121121212121212212222112111111121222221222111221221112222122211111111", "positions_angstrom": [[1.467, 9.285, 11.514], [5.812, 4.091, 11.66], [3.567, 1.153, 17.072], [1.688, 7.794, 11.031], [4.109, 0.298, 10.598], [8.188, 0.898, 7.133], [1.486, 5.811, 5.484], [3.651, 0.513, 12.133], [0.203, 6.134, 12.476], [5.612, 6.841, 7.481], [10.018, 4.666, 8.744], [8.328, 3.319, 10.707], [1.199, 8.094, 16.767], [2.063, 1.444, 8.104], [8.878, 9.093, 10.521], [3.98, 1.221, 6.156], [5.26, 0.381, 6.726], [0.76, 6.857, 7.8], [5.217, 0.581, 8.327], [10.128, 4.132, 6.237], [8.543, 2.496, 7.46], [6.962, 6.324, 8.279], [1.515, 7.2, 6.394], [6.756, 0.891, 6.321], [4.861, 9.972, 9.435], [1.454, 6.267, 11.539], [9.481, 2.199, 11.002], [10.091, 1.375, 15.473], [9.312, 0.175, 6.159], [2.546, 1.683, 12.352], [7.853, 6.978, 14.737], [2.793, 5.779, 12.409], [3.102, 7.544, 6.607], [0.125, 9.516, 12.381], [4.836, 0.363, 13.17], [2.77, 9.601, 12.466], [6.254, 9.395, 10.062], [1.258, 2.382, 13.065], [1.535, 10.319, 10.284], [10.298, 1.63, 9.668], [6.755, 5.424, 9.618], [5.008, 4.056, 15.489], [1.259, 4.335, 6.198], [4.125, 8.691, 8.742], [1.516, 5.499, 10.114], [7.865, 5.227, 7.414], [2.407, 1.551, 6.474], [5.69, 7.709, 13.431], [7.083, 8.287, 14.097], [0.943, 5.465, 8.621], [9.067, 4.085, 7.493], [7.721, 9.152, 9.406], [5.694, 2.644, 15.253], [0.387, 9.993, 8.023], [9.073, 9.78, 11.961], [0.468, 1.367, 14.098], [1.448, 0.438, 5.778], [8.829, 0.887, 11.801], [4.398, 4.802, 14.168], [7.754, 7.709, 8.712], [7.681, 5.668, 12.068], [8.077, 10.421, 8.478], [7.176, 4.544, 10.978], [2.725, 5.079, 13.875], [0.643, 8.482, 5.841], [5.111, 9.277, 6.402], [0.287, 9.986, 6.4], [4.492, 8.036, 7.285], [2.027, 2.975, 5.74], [0.948, 0.635, 9.025], [1.867, 4.512, 7.701], [1.904, 3.66, 13.876], [8.484, 9.737, 20.977], [8.741, 4.633, 16.868], [4.604, 9.73, 22.463], [6.061, 2.899, 18.365], [10.164, 0.959, 18.385], [6.125, 9.749, 18.595], [0.833, 1.52, 16.576], [2.184, 6.341, 17.04], [1.2, 4.45, 16.979], [5.049, 7.978, 18.436], [0.65, 0.976, 22.074], [2.651, 9.591, 16.989], [7.369, 0.988, 20.694], [6.377, 7.961, 16.896], [8.2, 8.831, 12.969], [5.901, 0.983, 22.088], [7.657, 6.38, 17.061], [3.242, 6.221, 20.983], [3.64, 9.688, 18.799], [1.795, 9.723, 22.502], [6.125, 6.159, 18.581], [4.604, 6.225, 22.465], [3.456, 6.036, 18.787], [1.796, 6.221, 22.502], [9.373, 0.184, 16.384], [7.049, 6.237, 22.516], [1.799, 2.722, 22.501], [8.746, 6.221, 18.851], [4.654, 4.481, 20.5], [0.652, 7.974, 22.079], [4.65, 0.978, 20.502], [0.651, 4.474, 22.078], [2.247, 2.775, 17.4], [3.711, 9.817, 15.362], [4.607, 2.733, 22.457], [6.224, 4.799, 16.336], [7.475, 2.928, 16.75], [10.3, 8.141, 18.363], [0.726, 6.32, 18.527], [5.075, 1.034, 18.414], [3.82, 4.141, 16.648], [10.137, 4.526, 18.361], [9.897, 0.988, 20.49], [3.559, 2.853, 18.937], [9.901, 7.982, 20.495], [4.654, 7.973, 20.505], [9.854, 9.737, 22.448], [5.9, 4.483, 22.09], [8.487, 6.237, 20.983], [3.676, 7.799, 17.015], [7.372, 7.985, 20.697], [7.05, 2.735, 22.51], [7.046, 9.735, 22.507], [8.816, 9.832, 18.817], [4.924, 4.565, 18.47], [6.603, 0.97, 16.879], [2.123, 0.974, 20.686], [9.855, 6.232, 22.456], [8.741, 2.593, 18.48], [8.485, 2.738, 20.979], [3.24, 9.724, 20.984], [8.916, 7.995, 16.954], [7.552, 9.642, 17.027], [0.938, 9.915, 18.442], [9.898, 4.485, 20.494], [2.127, 7.972, 20.693], [7.372, 4.49, 20.699], [2.123, 4.473, 20.688], [0.803, 2.702, 18.812], [9.857, 2.733, 22.45], [5.903, 7.981, 22.092], [3.24, 2.725, 20.98], [6.83, 9.618, 15.007], [8.998, 6.495, 13.116], [4.193, 8.938, 13.745], [5.317, 0.655, 15.065], [5.73, 5.721, 12.757], [2.289, 6.066, 15.037], [8.899, 2.44, 15.401], [0.151, 2.823, 11.972]]}, "structure_after_r2SCAN": {"cell_angstrom": [10.5, 10.5, 28.0], "elements": "Si O O O O Si O Si O O O O O O O O Si O O O O Si Si O Si Si Si Si O O O O O O O O O Si O O O Si Si O O O Si O Si Si Si Si O O Si O O O O O O O Si Si O O Si Si O Si O O Hf O O O Hf O O Hf O Hf Hf Hf O O O Hf Hf Hf O O O O O O O O O O O Hf O Hf Hf O O O Hf Hf O Hf O Hf O O O O O Hf Hf O O O O O Hf O O O O Hf Hf O Hf O O O O O O O Hf Hf O Mg Mg Mg Mg O O O", "tags": "11111001100110100000000001110111011111111100100110011011011010110000000121211111112121121212121212212222112111111121222221222111221221112222122211111111", "positions_angstrom": [[1.55, 9.343, 11.53], [5.883, 4.148, 11.692], [3.724, 1.34, 17.045], [1.838, 7.87, 11.023], [4.106, 0.307, 10.569], [8.188, 0.898, 7.133], [1.486, 5.811, 5.484], [3.731, 0.604, 12.102], [0.354, 6.211, 12.496], [5.612, 6.841, 7.481], [10.018, 4.666, 8.744], [8.384, 3.35, 10.724], [1.419, 8.292, 16.679], [2.063, 1.444, 8.104], [8.931, 9.14, 10.482], [3.98, 1.221, 6.156], [5.26, 0.381, 6.726], [0.76, 6.857, 7.8], [5.217, 0.581, 8.327], [10.128, 4.132, 6.237], [8.543, 2.496, 7.46], [6.962, 6.324, 8.279], [1.515, 7.2, 6.394], [6.756, 0.891, 6.321], [4.861, 9.972, 9.435], [1.568, 6.344, 11.506], [9.555, 2.249, 10.987], [10.257, 1.56, 15.382], [9.312, 0.175, 6.159], [2.684, 1.821, 12.291], [7.988, 7.091, 14.703], [2.94, 5.865, 12.328], [3.102, 7.544, 6.607], [0.19, 9.509, 12.376], [4.972, 0.45, 13.071], [2.822, 9.726, 12.506], [6.264, 9.397, 10.067], [1.394, 2.515, 12.988], [1.554, 10.375, 10.303], [10.307, 1.652, 9.638], [6.781, 5.434, 9.624], [5.193, 4.236, 15.411], [1.259, 4.335, 6.198], [4.125, 8.691, 8.742], [1.547, 5.55, 10.099], [7.865, 5.227, 7.414], [2.407, 1.551, 6.474], [5.792, 7.805, 13.431], [7.198, 8.387, 14.058], [0.943, 5.465, 8.621], [9.067, 4.085, 7.493], [7.732, 9.156, 9.403], [5.874, 2.822, 15.169], [0.387, 9.993, 8.023], [9.16, 9.823, 11.916], [0.641, 1.482, 14.02], [1.448, 0.438, 5.778], [8.944, 0.935, 11.81], [4.534, 4.942, 14.098], [7.754, 7.709, 8.712], [7.773, 5.732, 12.026], [8.077, 10.421, 8.478], [7.238, 4.572, 10.983], [2.866, 5.206, 13.809], [0.643, 8.482, 5.841], [5.111, 9.277, 6.402], [0.287, 9.986, 6.4], [4.492, 8.036, 7.285], [2.027, 2.975, 5.74], [0.948, 0.635, 9.025], [1.867, 4.512, 7.701], [2.03, 3.793, 13.815], [8.754, 9.944, 20.894], [8.955, 4.819, 16.78], [4.873, 9.937, 22.38], [6.296, 3.096, 18.271], [10.374, 1.179, 18.297], [6.349, 9.952, 18.51], [0.966, 1.822, 16.489], [2.4, 6.544, 16.962], [1.415, 4.657, 16.932], [5.274, 8.163, 18.353], [0.92, 1.183, 21.991], [2.872, 9.78, 16.928], [7.639, 1.195, 20.61], [6.598, 8.147, 16.832], [8.265, 8.884, 12.895], [6.171, 1.19, 22.004], [7.878, 6.568, 16.969], [3.511, 6.428, 20.9], [3.88, 9.876, 18.727], [2.064, 9.93, 22.418], [6.365, 6.344, 18.498], [4.874, 6.432, 22.381], [3.706, 6.245, 18.704], [2.066, 6.428, 22.418], [9.576, 0.365, 16.296], [7.319, 6.444, 22.432], [2.069, 2.929, 22.417], [8.997, 6.425, 18.762], [4.924, 4.688, 20.416], [0.922, 8.181, 21.995], [4.92, 1.185, 20.419], [0.921, 4.681, 21.994], [2.446, 2.974, 17.347], [3.927, 10.051, 15.315], [4.877, 2.94, 22.373], [6.421, 4.986, 16.228], [7.675, 3.13, 16.643], [10.524, 8.353, 18.259], [0.963, 6.537, 18.447], [5.292, 1.235, 18.318], [4.023, 4.327, 16.578], [10.356, 4.734, 18.278], [10.166, 1.195, 20.407], [3.806, 3.068, 18.86], [10.171, 8.189, 20.411], [4.924, 8.18, 20.422], [10.124, 9.944, 22.365], [6.17, 4.69, 22.006], [8.757, 6.444, 20.9], [3.902, 7.99, 16.924], [7.642, 8.192, 20.614], [7.32, 2.942, 22.426], [7.316, 9.942, 22.423], [9.055, 10.032, 18.734], [5.156, 4.764, 18.386], [6.809, 1.163, 16.774], [2.393, 1.18, 20.603], [10.125, 6.438, 22.373], [8.976, 2.803, 18.39], [8.755, 2.945, 20.895], [3.51, 9.931, 20.901], [9.132, 8.19, 16.863], [7.757, 9.832, 16.951], [1.166, 10.147, 18.321], [10.168, 4.692, 20.41], [2.397, 8.179, 20.61], [7.641, 4.697, 20.615], [2.393, 4.68, 20.604], [1.045, 2.897, 18.774], [10.127, 2.94, 22.367], [6.172, 8.188, 22.008], [3.509, 2.932, 20.896], [7.0, 9.749, 14.939], [9.109, 6.553, 13.066], [4.313, 9.058, 13.739], [5.566, 0.825, 14.916], [5.81, 5.848, 12.676], [2.465, 6.23, 14.955], [9.047, 2.605, 15.27], [0.262, 2.906, 11.9]]}, "run_times": ["melt and quench of 2 cells with the learned potential PET-MAD, 64 runs (152 atoms): 2,771 to 5,399 s each on 4 vCPUs (AMD EPYC, Intel Xeon).", "r²SCAN relaxation, 128 runs (152 atoms): 72 to 537 s each on 16 vCPUs (AMD EPYC, Intel Xeon).", "HSE06 single point, 4 runs (152 atoms): 340 to 747 s each on 16 vCPUs (AMD EPYC, Intel Xeon)."]}